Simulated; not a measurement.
{"formula": "Ca2BiF", "space_group": "P4/nmm", "property": "elastic stiffness", "method": {"name": "r²SCAN, from the stresses under strains of about 1% with the atoms relaxed, at 0 K", "program": "dft", "known_error": "In our tests of r²SCAN on semiconductors and insulators without moments, the bulk modulus was typically 6% from the measured one (167 crystals), and the shear modulus 4%, mostly too high (57)."}, "notes": ["The constants are the independent ones, in Voigt's notation, with x along a and y in the plane of a and b.", "The first three moduli are a polycrystal's, as Hill's means of Reuss's and Voigt's bounds, and they give the sound speeds and the Debye temperature. The hydrostatic bulk modulus is a single crystal's, in the limit of zero pressure. The minimum conductivity is Cahill's estimate of what vibrations alone would carry in the same solid fully disordered, at high temperature, and isn't the crystal's.", "An elastically stable crystal can still have unstable vibrations.", "The values leave out spin–orbit coupling.", "The remaining notes are on the crystal's structure and ground state.", "The ground state's two gaps alone don't show whether spin–orbit coupling has inverted the bands.", "Without spin–orbit coupling, the gap in r²SCAN of a compound of Pb, Bi or Po can be far wider than the real one, as it is in PbTe and Bi₂Te₃.", "With spin–orbit coupling a gap in r²SCAN is usually too narrow, unless the bands are inverted, so it needn't be nearer the real one than the gap without."], "values": {"bulk_modulus_GPa": 47.7, "shear_modulus_GPa": 27.5, "young_modulus_GPa": 69.2, "poisson_ratio": 0.26, "elastically_stable": true, "elastic_constants_GPa": {"C11": 81.9, "C12": 35.0, "C13": 19.4, "C33": 119, "C44": 17.7, "C66": 44.5}, "density_g_per_cm3": 5.28, "hydrostatic_bulk_modulus_GPa": 47.5, "bulk_modulus_bounds_GPa": [47.5, 47.9], "shear_modulus_bounds_GPa": [25.1, 29.9], "universal_anisotropy_index": 0.98, "bulk_over_shear_modulus": 1.73, "young_moduli_along_x_y_z_GPa": [65.9, 65.9, 113], "linear_compressibilities_along_x_y_z_per_TPa": [7.57, 7.57, 5.91], "longitudinal_sound_speed_km_per_s": 4.0, "transverse_sound_speed_km_per_s": 2.28, "mean_sound_speed_km_per_s": 2.54, "debye_temperature_K": 261, "minimum_lattice_thermal_conductivity_W_per_m_K": 0.57}, "structure": {"origin_choice": 2, "cell": {"a": 4.678, "c": 8.857}, "sites": [["Ca", "2a", 0.75, 0.25, 0], ["Ca", "2c", 0.25, 0.25, 0.3498], ["Bi", "2c", 0.25, 0.25, 0.7162], ["F", "2c", 0.25, 0.25, 0.0825]], "relaxed_in": "r²SCAN", "starting_structure": "a calculated one from the Alexandria database"}, "ground_state": {"method": "r²SCAN", "program": "dft", "energy_above_hull_meV_per_atom": 63, "magnetic_order": "none"}, "notes_on_the_results": {"notes": ["The remaining notes are on the crystal's structure and ground state.", "Another structure of this formula, one from Alexandria in space group P2_1/c, lies 49 meV per atom below the crystal."]}, "run_times": {"this_property": ["r²SCAN relaxation in a fixed cell for the elastic constants, 2 runs (8 atoms, 100 k-points, 4 steps): 10 s each on 16 vCPUs (Intel Xeon).", "r²SCAN relaxation in a fixed cell for the elastic constants, 3 runs (8 atoms, 100 k-points): from 10 s (2 steps) to 14 s (4 steps) on 4 vCPUs, summing to 37 s.", "Together these used 7.8 vCPU-minutes."]}}